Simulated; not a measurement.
{"formula": "Sr2CuPtO6", "space_group": "I4/m", "property": "magnetic ground state among collinear orders", "method": {"name": "r²SCAN", "program": "dft", "known_error": "On oxides and halides that come out as metals without a U in our tests, it told rightly whether a magnet has a net moment or is an antiferromagnet in 25 of 44, and gave moments to 32 of 38 that have no magnetic order. Its competing phases and elements may have used any of our builds. Put on one zero, their energies agreed within 0.13 meV per atom in nine of ten, but about one magnetic run in fifty ended in another state."}, "notes": ["The moments are spins alone, and a site's is that within a sphere whose radius is about 0.4 of its atom's shortest bond.", "A label such as O1 counts that element's sites, in the structure's order.", "The values with spin–orbit coupling rest on a further run, with no atom moved and the spins started along c. All the others leave it out.", "Without a U, r²SCAN can turn an insulating oxide or halide with moments into a metal.", "The magnetic orders were compared without spin–orbit coupling, which is strong on Pt, and can change which is lowest.", "r²SCAN can give a metal moments that are too large, or that the real one lacks, and can choose the wrong order."], "caution": "Some of these results are doubtful; see the notes after them.", "values": {"magnetic_order": "ferromagnetic", "kind_of_order_is_decided_in_this_method": true, "net_moment_μB_per_formula_unit": 3.0, "magnetisation_T": 0.29, "site_moments_μB": {"Cu": 0.8, "Pt": 0.5, "O1": 0.21, "O2": 0.26}, "spin_polarisation_at_fermi_level_percent": -99, "whole_band_gap_of_the_insulating_spin_eV": 2.3, "with_spin_orbit": {"sizes_of_spin_moments_μB": {"Cu": 0.8, "Pt": 0.42, "O": 0.21}, "net_spin_moment_μB_per_formula_unit": 2.72}, "without_it_on_the_same_k_points": {"sizes_of_spin_moments_μB": {"Cu": 0.8, "Pt": 0.5, "O": 0.24}, "net_spin_moment_μB_per_formula_unit": 3.0}, "list_of_orders": [{"order": "parallel spins (0.6 μB on Cu)", "energy_meV_per_magnetic_atom": 0}, {"order": "spins opposed in none of the Cu–Pt pairs at 3.76 Å, none at 4.33 Å and 1/4 of the Pt–Pt pairs at 5.31 Å (0.6 μB on only half of the Cu)", "energy_meV_per_magnetic_atom": 8.0}, {"order": "spins opposed in none of the Cu–Pt pairs at 3.76 Å, all at 4.33 Å and none of the Pt–Pt pairs at 5.31 Å (0.6 μB on Cu)", "energy_meV_per_magnetic_atom": 20}]}, "structure": {"cell": {"a": 5.43, "c": 8.234}, "sites": [["Sr", "4d", 0, 0.5, 0.25], ["Cu", "2a", 0, 0, 0], ["Pt", "2b", 0, 0, 0.5], ["O", "4e", 0, 0, 0.2588], ["O", "8h", 0.1953, 0.3042, 0]], "relaxed_in": "r²SCAN", "starting_structure": "a calculated one from the Alexandria database"}, "ground_state": {"method": "r²SCAN", "program": "dft", "energy_above_hull_meV_per_atom": 60}, "notes_on_the_results": {"notes": ["By their coarse meshes of k-points, the list's energies can be several meV off.", "The polarisation is averaged over about 0.1 eV, and is negative since it favours the minority spin.", "The pairs that O bridges at over 140° are Cu–O–Pt at 3.84 Å (155°) and 4.12 Å (180°).", "This is the lowest state found from 20 collinear starts. The list's distances and energies, per Cu or Pt atom, are from rougher runs with fewer k-points, on one structure from earlier in the search, far from the final one. With the two compared states relaxed and with the full k-points, the best other state lies 36 meV per Cu or Pt atom higher. The list leaves out further states, from +33 up.", "The Cu ions lie on a symmetry axis and, by a rough count from the net moment, may have their d level partly filled. Uniform strains that split it led to no clearly lower state, but no run started from a Jahn–Teller distortion that alternates from ion to ion. So r²SCAN could have missed a gap that needs such a distortion, or an order of the orbitals or charges.", "It is a half-metal, with its gap in the majority spin."]}}